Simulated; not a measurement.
{"formula": "Ba2CrSnO6", "space_group": "I4/mmm", "property": "orbital make-up of the electronic states", "method": {"name": "r²SCAN+U (U = 1 eV on Cr), with Löwdin's projections of the states", "program": "our DFT code", "known_error": "In our tests on eleven compounds of Cr to Ni, VASP's U, which acts on other orbitals than our DFT code's, gave the d states 1 to 9 points more of the valence edge, in one made the lowest empty state another band's, and moved the d states' centre up by up to 0.4 eV and the anion's p down by up to 0.6 in the five where those were compared, while another choice of orbitals often changes a share by 10 to 60% of itself."}, "notes": ["Our DFT code projects the states on free atoms' orbitals, made orthogonal by Löwdin's method, and our own script averages over energy, so counts and shares are approximate.", "A shell's centre is the mean energy of the middle 80% of its filled states, over all its element's atoms, and its marks are the means around their 10% and 90% points. Its count includes its share of the bonds, so a formally empty shell has one too.", "What a shell has below the lowest energy that is counted, as in the 2s bands of N, O and F, is left out, so its count can be short.", "Energies are from the valence-band top, and states are counted down to −12 eV, or −17 for Ba 5p and Sn 5s. A shell may have gaps between its marks, so its centre is a mean and needn't be a level. Weight in a distant band can pull a mark far out, and the centre too.", "The U lowers the filled states of the shell that it acts on and raises the empty ones, so these figures depend on its size.", "The shares of the highest filled and the lowest empty state are means over any states that are degenerate with them. Those within 0.3 eV can differ, since a flatter band nearby can outweigh that state.", "The rest of the states lies in shells that aren't named, such as most elements' outer s, or in no orbital, as between the atoms. Most metals' empty p shells aren't projected on, so their neighbours' counts and shares take in part of that weight.", "The empty d shell of Ba is projected on for the shares, and not for the counts.", "The d shell of Ba is wide enough to take in part of the neighbours' states, so its weight in the filled states can be too high.", "These states are calculated without spin–orbit coupling, which would split Ba 5p and Sn 5p.", "The remaining notes are on the crystal's structure and ground state.", "r²SCAN+U can choose the wrong magnetic order, or give one to a crystal that really has none.", "With a U, an order of the d orbitals can distort a crystal far more than it really does."], "caution": "The crystal's structure or ground state is in some doubt; see the notes after the results.", "values": {"filled_shells": {"Ba 5p": {"electrons_per_atom": 5.9, "centre_eV": -10.31, "lower_mark_eV": -10.6, "upper_mark_eV": -8.6}, "Cr 3d": {"electrons_per_atom": 4.0, "centre_eV": -2.98, "lower_mark_eV": -4.9, "upper_mark_eV": -0.2}, "Sn 5s": {"electrons_per_atom": 0.6, "centre_eV": -7.04, "lower_mark_eV": -7.3, "upper_mark_eV": -6.3}, "Sn 5p": {"electrons_per_atom": 0.9, "centre_eV": -4.37, "lower_mark_eV": -6.7, "upper_mark_eV": -1.9}, "O 2p": {"electrons_per_atom": 5.1, "centre_eV": -2.2, "lower_mark_eV": -5.1, "upper_mark_eV": -0.6}}, "shares_within_0.3_eV_of_the_valence_band_top_percent": {"O 2p": 59, "Cr 3d": 34, "Ba 5d": 3, "the rest": 4}, "shares_within_0.3_eV_of_the_conduction_band_bottom_percent": {"Cr 3d": 63, "O 2p": 29, "Ba 5d": 3, "Sn 5p": 1, "the rest": 4}, "shares_of_the_highest_filled_state_percent": {"O 2p": 59, "Cr 3d": 35, "Ba 5d": 2, "the rest": 3}, "shares_of_the_lowest_empty_state_percent": {"Cr 3d": 67, "O 2p": 23, "Ba 5d": 5, "the rest": 4}}, "structure": {"cell": {"a": 5.667, "c": 8.144}, "sites": [["Ba", "4d", 0, 0.5, 0.25], ["Cr", "2a", 0, 0, 0], ["Sn", "2b", 0, 0, 0.5], ["O", "4e", 0, 0, 0.2486], ["O", "8h", 0.2392, 0.2392, 0]], "relaxed_in": "r²SCAN+U (U = 1 eV on Cr)", "starting_structure": "a calculated one from the Alexandria database"}, "ground_state": {"method": "r²SCAN+U", "program": "our DFT code", "energy_above_hull_meV_per_atom": 78, "magnetic_order": "antiferromagnetic"}, "notes_on_the_results": {"notes": ["The highest energy at which Ba 5p holds most of the states is −9.96 eV, and the next band begins 2.20 eV above that.", "The remaining notes are on the crystal's structure and ground state.", "The crystal's structure is within 0.1 Å of space group Fm-3m.", "The crystal's relaxation began in space group Fm-3m with 10 atoms in the primitive cell, and didn't keep that symmetry.", "The electrons with a U may settle in several states, and this is the lowest that a search found in this cell.", "In our tests on oxides of tetravalent or pentavalent Cr, so narrow a gap in r²SCAN with a U was typically a quarter of HSE06's. So it may be several times too narrow, though the only one that we could set against measurement was too wide."]}, "run_times": {"this_property": ["Our DFT code, r²SCAN+U single point with density of states, 2 runs (40 atoms, 72 k-points, 360-point k-mesh for the density of states, spin-polarised): 7.2 to 9.1 min each on 16 vCPUs (AMD EPYC).", "Of these, the runs added for the analysis of the shells (methods run: r²SCAN+U) used 1.9 vCPU-hours.", "Of these, the runs added for the analysis of the band edges (methods run: r²SCAN+U) used 2.4 vCPU-hours.", "A calculation may also rest on runs that weren't added for it."]}}